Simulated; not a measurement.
{"formula": "VMo", "space_group": "Cmmm", "property": "Bader charges", "method": {"name": "r²SCAN, with Bader's analysis of the density", "program": "our DFT code", "known_error": "In our tests on over 100 crystals, our DFT code's and VASP's mean charges of an element differed by 0.01 e in the median, and by about 0.3 e at most, in perchlorates, where our DFT code's match a calculation with all the electrons."}, "notes": ["A Bader charge is not an oxidation state: in a salt it's usually smaller, and in an alloy it also counts how the atoms share the space.", "Our own script averages the atoms' charges, and gives any maximum of the density on a bond between two like atoms of a non-metal or metalloid to those atoms.", "Electrons between the atoms, as in an electride, count as an atom's unless the density has a maximum there."], "values": {"mean_charges_e": {"V": 0.52, "Mo": -0.52}, "mean_basin_volumes_Å3": {"V": 11.6, "Mo": 17.2}}, "structure": {"cell": {"a": 3.071, "b": 4.44, "c": 4.224}, "sites": [["V", "2a", 0, 0, 0], ["Mo", "2c", 0.5, 0, 0.5]], "relaxed_in": "r²SCAN", "starting_structure": "a calculated one from the Materials Project"}, "ground_state": {"method": "r²SCAN", "program": "our DFT code", "energy_above_hull_meV_per_atom": 27, "magnetic_order": "none"}, "notes_on_the_results": {"notes": ["The remaining notes are on the crystal's structure and ground state.", "The crystal lies 27 meV per atom above another structure of this formula, one from OQMD in space group Pm-3m."]}, "run_times": {"this_property": ["Our DFT code, r²SCAN single point with Bader charges (2 atoms, 7,488 k-points): 18 s on 4 vCPUs (AMD EPYC)."]}}